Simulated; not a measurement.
{"formula": "TlGdS2", "space_group": "R-3m", "property": "infrared spectrum", "method": {"name": "r²SCAN+rVV10, from the harmonic vibrations at Γ and the Born charges, with those charges from Berry phases, and with the electronic permittivity in HSE06", "program": "dft", "known_error": "In our tests of r²SCAN on 200 measured infrared and Raman lines of 41 crystals, half of the frequencies were within 1.6% and nine in ten within 7%, soft ones worst, but no intensity was compared with a measurement; none of those tests was on a magnet."}, "notes": ["In our tests HSE06's electronic permittivity was 5% below the measured one in MnO, and 7 to 25% below PBEsol+U's in four oxides.", "By symmetry, the optical modes are A1g + Eg, seen in Raman spectra alone; and 2A2u + 2Eu, seen in infrared spectra alone.", "Only a few kinds of bond are examined in naming a mode's motion, so it may also stretch others.", "The magnetic order has less symmetry than the atoms, and the modes are averaged over its domains, so any splitting that it causes is left out.", "The lines are at their harmonic, transverse frequencies. Stability away from Γ wasn't calculated. Intensities are areas, averaged over directions and for a mole of the formula as it's written. A relative one has the largest as 100, and is null where symmetry forbids the line. Brackets give the direction of the field that is absorbed. Only the main shares of the kinetic energy are given.", "The values leave out spin–orbit coupling.", "The remaining notes are on the crystal's structure and ground state.", "The gap in r²SCAN+rVV10 is typically 20 to 30% too narrow, by our tests.", "With spin–orbit coupling a gap in r²SCAN+rVV10 is usually too narrow, so it needn't be nearer the real one than the gap without.", "r²SCAN+rVV10 can choose the wrong magnetic order, or give one to a crystal that really has none."], "caution": "The crystal's structure or ground state is in some doubt; see the notes after the results.", "values": {"infrared_active_lines": 4, "strongest_line_cm-1": 176, "its_intensity_km_per_mol": 1287, "total_intensity_km_per_mol": 1939, "highest_polar_longitudinal_frequency_cm-1": 286, "lines": [{"frequency_cm-1": 45, "symmetry": "Eu (⊥ c)", "relative_intensity": 2, "raman_active": false, "kinetic_energy": "Tl 52%, Gd 38%"}, {"frequency_cm-1": 74, "symmetry": "A2u (∥ c)", "relative_intensity": 13, "raman_active": false, "kinetic_energy": "Tl 51%, S 26%, Gd 24%"}, {"frequency_cm-1": 176, "symmetry": "Eu (⊥ c)", "relative_intensity": 100, "raman_active": false, "kinetic_energy": "S 75%, Gd 25%", "motion": "stretches Gd–S"}, {"frequency_cm-1": 208, "symmetry": "A2u (∥ c)", "relative_intensity": 36, "raman_active": false, "kinetic_energy": "S 59%, Gd 39%", "motion": "stretches Gd–S"}, {"frequency_cm-1": 213, "symmetry": "Eg", "relative_intensity": null, "raman_active": true, "kinetic_energy": "S 100%", "motion": "stretches Gd–S"}, {"frequency_cm-1": 269, "symmetry": "A1g", "relative_intensity": null, "raman_active": true, "kinetic_energy": "S 100%"}]}, "structure": {"cell": {"a": 4.039, "c": 22.327}, "sites": [["Tl", "3a", 0, 0, 0], ["Gd", "3b", 0, 0, 0.5], ["S", "6c", 0, 0, 0.2339]], "relaxed_in": "r²SCAN+rVV10", "starting_structure": "a calculated one from the Materials Project"}, "ground_state": {"method": "r²SCAN+rVV10", "program": "dft", "energy_above_hull_meV_per_atom": 0, "magnetic_order": "antiferromagnetic"}, "notes_on_the_results": {"notes": ["The Born charges, as means over directions and each element's atoms, are 2.14 for Tl, 3.77 for Gd and −2.96 for S. A line's dipole needn't follow from the mean Born charges, since their principal values run from 1.67 to 3.10 for Tl and from 2.83 to 4.24 for Gd.", "The remaining notes are on the crystal's structure and ground state.", "In rougher runs, whose k-points may differ, another magnetic order lies only 0.3 meV per Gd above the one that is given, and has a gap in r²SCAN+rVV10 that is about 0.4 eV wider."]}, "run_times": {"this_property": ["r²SCAN+rVV10 finite-difference Γ-point phonons with their ground state (8 atoms, 80 k-points, spin-polarised): 88 s on 16 vCPUs (AMD EPYC).", "r²SCAN+rVV10 single point with Berry-phase polarisation, 9 runs (8 atoms, 245 k-points, spin-polarised): 10 to 28 s each on 16 vCPUs (AMD EPYC), summing to 3.3 min.", "HSE06 single point (8 atoms, 25 k-points, spin-polarised): 17 s on 16 vCPUs (AMD EPYC).", "HSE06 DFPT permittivity and Born charges with their ground state (8 atoms, 25 k-points, 256-point k-mesh for the field's response in a reduced basis, 320-point k-mesh for the sum of the electric susceptibility, 3×3×3 k-mesh for the exact exchange in that response, spin-polarised): 72 min on 32 vCPUs (Intel Xeon).", "Together these used 40 vCPU-hours."]}}